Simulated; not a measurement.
{"formula": "RbKMnS3", "space_group": "P-1", "property": "relaxed structure and formation energy", "method": {"name": "r²SCAN+rVV10", "program": "dft"}, "notes": ["A learned potential took the relaxation's first steps, and DFT finished it. No distortion of lower symmetry was looked for, except any that an order of spins or orbitals brings, so the crystal may be unstable against one.", "The hull is built from a list of measured and predicted phases of these elements, in the same method. Most of those were relaxed by a learned potential and then loosely by DFT, which in a few left the potential's cell as it was.", "In our tests the cohesive energies of 22 transition metals missed by 0.4 eV per atom on average, and a compound carries its elements' errors in proportion.", "A label such as S1 counts that element's sites, in the structure's order.", "The crystal's structure is within 0.1 Å of space group C2/m.", "Our list of phases has no other structure of this formula, so none was compared.", "Its gap is called direct or indirect in the zone of the magnetic cell, which is twice as large as the crystal's primitive cell and folds its bands.", "Without a U, the gap in r²SCAN+rVV10 of a compound with moments on an open d shell can be several times too narrow.", "r²SCAN+rVV10 can choose the wrong magnetic order, or give one to a crystal that really has none."], "structure": {"cell": {"a": 6.641, "b": 7.128, "c": 8.658, "alpha": 70.99, "beta": 67.54, "gamma": 62.39}, "sites": [["Rb", "2i", 0.1905, 0.4376, 0.1794], ["K", "2i", 0.4133, 0.8071, 0.3648], ["Mn", "2i", 0.1131, 0.949, 0.8254], ["S", "2i", 0.1235, 0.1655, 0.5896], ["S", "2i", 0.2437, 0.0012, -0.0002], ["S", "2i", 0.3042, 0.6376, 0.7571]], "relaxed_in": "r²SCAN+rVV10", "before_relaxation": {"source": "a calculated one from the Open Quantum Materials Database", "space_group": "P-1", "cell": {"a": 6.757, "b": 7.319, "c": 8.415, "alpha": 73.95, "beta": 67.24, "gamma": 63.71}, "sites": [["Rb", "2i", 0.1809, 0.4213, 0.1886], ["K", "2i", 0.4112, 0.8057, 0.3644], ["Mn", "2i", 0.1149, 0.9471, 0.8359], ["S", "2i", 0.1189, 0.1607, 0.6075], ["S", "2i", 0.2391, 0.0185, 0.0061], ["S", "2i", 0.3121, 0.6438, 0.7696]]}}, "values": {"formation_energy_eV_per_atom": -1.105, "energy_above_hull_meV_per_atom": 75, "cohesive_energy_eV_per_atom": 3.51, "band_gap_eV": 0.36, "gap_is_direct": false, "least_direct_gap_eV": 0.42, "density_g_per_cm3": 2.77, "volume_Å3_per_atom": 27.51, "magnetic_order": "antiferromagnetic", "kind_of_order_is_decided_in_this_method": true, "net_moment_μB_per_formula_unit": 0.0, "dimensions_of_bonding": 3, "is_polar": false, "nearest_neighbours_Å": {"Mn–S": 2.12, "K–S": 3.13, "Rb–S": 3.37}, "neighbours": {"Rb": "9 S at 3.37 to 3.94 Å and 2 Mn at 3.87 and 3.89 Å", "K": "7 S at 3.13 to 3.41 Å", "Mn": "4 S at 2.12 to 2.21 Å [MnS₄ tetrahedron, angles 95 to 115°]", "S1": "1 Mn at 2.12 Å, 3 K (1 at 3.14 and 2 at 3.35 Å) and 2 Rb at 3.37 and 3.42 Å", "S2": "2 Mn at 2.20 and 2.21 Å (85° apart), 2 K at 3.41 Å and 4 Rb at 3.73 to 3.94 Å", "S3": "1 Mn at 2.13 Å, 2 K at 3.13 and 3.14 Å and 3 Rb (2 at 3.38 and 1 at 3.39 Å)"}, "shortest_distances_of_other_pairs_Å": {"Mn–Mn": 2.98, "K–Mn": 3.85, "Rb–K": 3.99}, "lowest_mixture_of_other_formulas": [{"formula": "Rb2Mn3S4", "space_group": "Ibam", "share_of_atoms": 0.375, "formation_energy_eV_per_atom": -1.315, "structure_is_from": "the Materials Project"}, {"formula": "K2S3", "space_group": "Cmc2_1", "share_of_atoms": 0.208, "formation_energy_eV_per_atom": -0.972, "structure_is_from": "the Materials Project"}, {"formula": "Rb2S3", "space_group": "Cmc2_1", "share_of_atoms": 0.208, "formation_energy_eV_per_atom": -0.976, "structure_is_from": "the Materials Project"}, {"formula": "K2MnS2", "space_group": "Ibam", "share_of_atoms": 0.208, "formation_energy_eV_per_atom": -1.351, "structure_is_from": "the Materials Project"}], "energy_above_that_mixture_meV_per_atom": 75}, "notes_on_the_results": {"notes": ["Through its 4 S, Mn shares an edge with 1 Mn. That count leaves out Rb and K.", "The formation energy is relative to bcc Rb, bcc K, antiferromagnetic δ-Mn (lower in r²SCAN+rVV10 than its usual form) and orthorhombic S₈."], "on_the_method": {"known_error": "On compounds with a large volume per atom in our tests, it missed measured formation enthalpies by 0.06 eV per atom and volumes by 1.7% on average. Its competing phases and elements may have used any of our builds. Put on one zero, their energies agreed within 0.13 meV per atom in nine of ten, but about one magnetic run in fifty ended in another state."}}, "run_times": {"relaxation_and_ground_state": ["The learned potential PET-OMat, first guess at the structure, which DFT may not use (12 atoms): 12 s on 4 vCPUs (AMD EPYC).", "r²SCAN+rVV10 single point, 34 runs: from 7 s (12 atoms, 120 k-points, light settings) to 59 s (12 atoms, 120 k-points, spin-polarised, light settings) on 16 vCPUs, summing to 13 min.", "r²SCAN+rVV10 relaxation, 14 runs (spin-polarised): from 14 s (12 atoms, 60 k-points, 2 steps) to 22 min (48 atoms, 36 k-points, 9 steps) on 16 vCPUs, summing to 35 min.", "r²SCAN+rVV10 single point with band energies, 2 runs (24 atoms, 72 k-points, spin-polarised): 43 s (bands at 16 k-points) and 1.8 min (bands at 101 k-points) on 16 vCPUs (Intel Xeon).", "Together these used 13 vCPU-hours."]}}